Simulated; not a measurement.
{"formula": "Y4C7", "space_group": "P2_1/c", "property": "point defect", "of": {"defect": "Y vacancy", "site": ["Y", "4e", 0.1247, 0.0392, 0.3817]}, "method": {"name": "r²SCAN supercell at one k-point, searched from several starting structures in PBEsol, corrected for its size, and set against HSE06's band edges", "program": "VASP 6.6.1, with our DFT code for the band edges and the permittivity, and pydefect 0.10.1 for the correction"}, "notes": ["The remaining notes are on the crystal's structure and ground state.", "In an intermetallic compound, boride, carbide or silicide of a transition metal, the gap in r²SCAN can be too wide as well as too narrow."], "values": {"host_band_gap_eV": 1.18, "stable_charges": [0, -1, -2, -3], "transition_levels": [{"charges": "0/-1", "above_valence_band_eV": 0.01, "below_conduction_band_eV": 1.18, "kind": "shallow acceptor"}, {"charges": "-1/-2", "above_valence_band_eV": 0.03, "below_conduction_band_eV": 1.15, "kind": "shallow acceptor"}, {"charges": "-2/-3", "above_valence_band_eV": 0.07, "below_conduction_band_eV": 1.11, "kind": "shallow acceptor"}], "formation_energy_with_fermi_level_at_valence_band_top_eV": {"0": 6.17, "-1": 6.17, "-2": 6.21, "-3": 6.28}, "formation_energy_with_fermi_level_in_mid_gap_eV": 4.5, "growth_for_these_energies": {"favours_the_defect": "most", "chemical_potentials_from_elements_at_0_K_eV": {"Y": -1.24}, "in_equilibrium_with": ["elemental C"]}, "opposite_growth": {"chemical_potentials_from_elements_at_0_K_eV": {"Y": -0.68}, "in_equilibrium_with": ["solid Y₃C₄ from the Materials Project"], "adds_to_formation_energy_eV": 0.56}}, "structure": {"cell": {"a": 3.708, "b": 12.607, "c": 13.778, "beta": 98.74}, "sites": [["Y", "4e", 0.1247, 0.0392, 0.3817], ["Y", "4e", 0.1326, 0.1959, 0.7896], ["Y", "4e", 0.2642, 0.7373, 0.4924], ["Y", "4e", 0.3008, 0.015, 0.1077], ["C", "4e", 0.1674, 0.6405, 0.3243], ["C", "4e", 0.2084, 0.1169, 0.95], ["C", "4e", 0.2456, 0.1101, 0.5484], ["C", "4e", 0.3033, 0.6515, 0.243], ["C", "4e", 0.3749, 0.671, 0.1521], ["C", "4e", 0.4099, 0.5837, 0.7714], ["C", "4e", 0.4147, 0.1043, 0.6396]], "relaxed_in": "r²SCAN", "starting_structure": "a calculated one from the Materials Project"}, "ground_state": {"method": "r²SCAN", "program": "our DFT code", "energy_above_hull_meV_per_atom": 0, "magnetic_order": "none"}, "notes_on_the_results": {"notes": ["Charges from +3 to −3 were calculated, in a supercell of 132 atoms whose images lie 11.1 Å apart. There, at one mean-value k-point, away from Γ, VASP relaxed twelve defect structures with PBEsol, and then, with r²SCAN, the best at each charge that the defect held. A relaxation stops, often at its first step in the second functional, once it is predicted to gain under 4 meV more in the first or 8 meV in the second, and that gain is counted. One that runs out of steps may have up to 50 meV left. The size correction (after Kumagai and Oba) uses a static permittivity of 27 to 36 by axis. Of three sites it is on the one that is lowest at a charge of +1, by 0.24 and 0.67 eV in PBEsol. Its other charges were started only there, and on another site its levels may differ. Of the four sites that Y has, only three were calculated.", "Aligned by the mean electrostatic potential, HSE06's valence-band top lies 0.28 eV below r²SCAN's, and its conduction-band bottom 0.06 eV above r²SCAN's, whose gap is 0.85 eV with the supercell's settings. Unless it is said below, a deep level stays put while those edges move, so its depth changes by that edge's shift.", "The level (0/−1) is shallow: no deeper state of its hole was found by a search that began in PBEsol, and a hydrogen-like model with a calculated band mass of 0.6 free-electron masses binds it by under 0.01 eV. The level (−1/−2) is shallow: no deeper state of its hole was found by a search that began in PBEsol, and a hydrogen-like model with a calculated band mass of 0.6 free-electron masses binds it by roughly 0.031 eV. The level (−2/−3) is shallow: no deeper state of its hole was found by a search that began in PBEsol, and a hydrogen-like model with a calculated band mass of 0.6 free-electron masses binds it by roughly 0.07 eV.", "At a charge of −3, its 8 nearest C (at first 2.44 to 2.68 Å away) move by up to 0.4 Å outwards and 0.1 Å inwards."], "on_the_method": {"known_error": "This sort of defect wasn't checked systematically, but donors' levels deeper than 0.1 eV were 0.4 eV from measured ones on average, and anion vacancies' 0.6 eV; formation energies were 0.5 eV off for Schottky and Frenkel pairs, nearly all in halides, and a like calculation of neutral oxygen vacancies was 0.8 eV off."}}, "run_times": {"this_property": ["Our DFT code, r²SCAN single point (44 atoms, 16 k-points): 45 s on 4 vCPUs (Intel Xeon Platinum 8259CL).", "Our DFT code, HSE06 single point with band energies (44 atoms, 28 k-points, bands at 6 k-points): 8.2 min on 32 vCPUs (AMD EPYC).", "Our DFT code, r²SCAN single point with band energies (44 atoms, 32 k-points, bands at 4 k-points): 17 s on 16 vCPUs (AMD EPYC).", "Our DFT code, r²SCAN DFPT Γ-point phonons, permittivity and Born charges with their ground state (44 atoms, 40 k-points, further k-points of its own for the field's response): 7.5 min on 16 vCPUs (AMD EPYC).", "pydefect, finite-size charge corrections, 23 runs: 2 to 6 s each on 4 vCPUs, summing to 92 s.", "Its runs, timed or not, include those on the perfect crystal, and any on an element, but not those behind its hull of competing phases."]}}